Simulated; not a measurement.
{"formula": "CaAgMgF6", "space_group": "P4_2nm", "property": "Bader charges", "method": {"name": "r²SCAN, with Bader's analysis of the density", "program": "our DFT code", "known_error": "In our tests on over 100 crystals, our DFT code's and VASP's mean charges of an element differed by 0.01 e in the median, and by about 0.3 e at most, in perchlorates, where our DFT code's match a calculation with all the electrons."}, "notes": ["Sites are numbered by element in the order of the structure's list, and are given only where an element's atoms differ by 0.05 e or more.", "A Bader charge is not an oxidation state: in a salt it's usually smaller, and in an alloy it also counts how the atoms share the space.", "Our own script averages the atoms' charges, and gives any maximum of the density on a bond between two like atoms of a non-metal or metalloid to those atoms.", "The remaining notes are on the crystal's structure and ground state.", "r²SCAN can choose the wrong magnetic order, or give one to a crystal that really has none."], "caution": "The crystal's structure or ground state is in some doubt; see the notes after the results.", "values": {"mean_charges_e": {"Ag": 1.3, "Ca": 1.69, "Mg": 1.8, "F": -0.8}, "charges_of_unlike_sites_e": {"F1": -0.82, "F2": -0.76, "F3": -0.82}, "mean_basin_volumes_Å3": {"Ag": 15.4, "Ca": 11.7, "Mg": 4.6, "F": 15.2}}, "structure": {"cell": {"a": 4.888, "c": 10.283}, "sites": [["Ag", "2a", 0, 0, 0], ["Ca", "2a", 0, 0, 0.3279], ["Mg", "2a", 0, 0, 0.6662], ["F", "4c", 0.185, 0.185, 0.8129], ["F", "4c", 0.1958, 0.1958, 0.5108], ["F", "4c", 0.2173, 0.2173, 0.1653]], "relaxed_in": "r²SCAN", "starting_structure": "a calculated one from the Alexandria database"}, "ground_state": {"method": "r²SCAN", "program": "our DFT code", "energy_above_hull_meV_per_atom": 86, "magnetic_order": "antiferromagnetic"}, "notes_on_the_results": {"notes": ["The remaining notes are on the crystal's structure and ground state.", "Without a U, the gap in r²SCAN of a compound with moments on an open d shell can be several times too narrow."]}, "run_times": {"this_property": ["Our DFT code, r²SCAN single point with Bader charges (36 atoms, 96 k-points, spin-polarised): 69 s on 16 vCPUs (AMD EPYC)."]}}